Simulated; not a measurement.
{"formula": "NaCu2H3S2O10", "space_group": "C2/m", "property": "magnetic ground state among collinear orders", "method": {"name": "r²SCAN+U (U = 3 eV on Cu)", "program": "dft", "known_error": "It can choose the wrong order, or give one to a crystal that really has none, and on three antiferromagnets of divalent Cu in our tests, r²SCAN with a U made the strongest coupling 1.3 to 1.9 times the measured one. Its competing phases and elements may have used any of our builds. Put on one zero, their energies agreed within 0.13 meV per atom in nine of ten, but about one magnetic run in fifty ended in another state."}, "notes": ["The moments are spins alone, and a site's is that within a sphere whose radius is about 0.4 of its atom's shortest bond.", "A label such as O4 counts that element's sites, in the structure's order.", "In our tests on ten oxides and oxychlorides of divalent Cu, the gap in r²SCAN with a U missed measured ones by 0.4 eV on average, and was from 1.0 too narrow to 0.4 too wide."], "caution": "Some of these results are doubtful; see the notes after them.", "structure": {"cell": {"a": 8.792, "b": 6.161, "c": 7.52, "beta": 119.1}, "sites": [["Na", "2a", 0, 0, 0], ["Cu", "4f", 0.25, 0.25, 0.5], ["H", "2c", 0, 0, 0.5], ["H", "4i", 0.2065, 0, 0.7234], ["S", "4i", 0.4095, 0, 0.1969], ["O", "4i", 0.1556, 0, 0.5741], ["O", "4i", 0.2858, 0, 0.9803], ["O", "4i", 0.3123, 0, 0.3121], ["O", "8j", 0.0217, 0.3016, 0.2503]], "relaxed_in": "r²SCAN+U (U = 3 eV on Cu)", "starting_structure": "a calculated one from the Materials Project"}, "values": {"magnetic_order": "antiferromagnetic", "kind_of_order_is_decided_in_this_method": false, "net_moment_μB_per_formula_unit": 0.0, "site_moments_μB": {"Cu": [0.75, -0.75], "O4": [0.04, -0.04]}, "list_of_orders": [{"order": "the ground state's order (spins opposed in all of the Cu–Cu pairs at 3.08 Å, all at 4.40 Å and all at 6.61 Å)", "energy_meV_per_magnetic_atom": -0.2}, {"order": "spins opposed in none of the Cu–Cu pairs at 3.08 Å, all at 4.40 Å and all at 6.61 Å", "energy_meV_per_magnetic_atom": -0.2}, {"order": "spins opposed in none of the Cu–Cu pairs at 3.08 Å, none at 4.40 Å and all at 6.61 Å", "energy_meV_per_magnetic_atom": -0.1}, {"order": "spins opposed in none of the Cu–Cu pairs at 3.08 Å, all at 4.40 Å and none at 6.61 Å", "energy_meV_per_magnetic_atom": -0.1}, {"order": "parallel spins", "energy_meV_per_magnetic_atom": 0}]}, "ground_state": {"method": "r²SCAN+U", "program": "dft", "energy_above_hull_meV_per_atom": 0}, "notes_on_the_results": {"notes": ["By their coarse meshes of k-points, the list's energies can be several meV off.", "The lowest orders that were compared lie within 1 meV per magnetic atom of each other, so in this method the crystal would order only below about 10 K, if at all, unless other pairs of spins couple more strongly.", "The magnetic order is undecided, since the lowest states are too close to rank with confidence. One of them has a net moment of 2.0 μB per formula unit, and the values are for another. Spins are opposed in all of the Cu–Cu pairs at 3.08 Å and in all at 4.40 Å. The spins form alternating (110) layers, 2.4 Å apart.", "This is the lowest state found from 11 collinear starts. The list's distances and energies, per Cu, are from rougher runs with fewer k-points, on the structure relaxed from parallel spins. With the full k-points, and relaxed only where that promised a gain, this state lies 0.2 meV per Cu below parallel spins. Relaxing this order promised next to no gain, so its structure is the one to which the parallel start relaxed. The gap depends on the order: in r²SCAN+U and on the same k-points, another state, with a net moment of 2.0 μB per formula unit, has a gap that is 0.26 eV narrower. The list leaves out further states, from −0.1 up.", "The electrons with a U may settle in several states, and this is the lowest that a search found in this cell."]}}